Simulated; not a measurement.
{"formula": "Zr2NiP2", "space_group": "P6_3/mmc", "property": "phonon-limited electrical resistivity", "method": {"name": "Harmonic phonons and their coupling to the electrons by linear response in r²SCAN, without spin–orbit coupling, and then the Boltzmann equation, whose result our own script scales to the converged plasma energy", "program": "dft", "known_error": "In our tests it gave 0.35 to 1.6 times the measured resistivities of 37 compounds, and typically 0.85 times."}, "notes": ["The mesh of phonons stands for a supercell 11 Å wide. The electrons' smearing of 0.4 eV, with which the phonons were calculated, can hide a weak charge-density wave. For the sums over the Fermi surface, the phonons and their coupling were interpolated onto a much denser mesh.", "The resistivity that is given without an axis is the inverse of the conductivity's mean over directions, the mean free path is a mean too, and the plasma energy a root mean square.", "The wire is a square one along the best of three directions at right angles, whose walls scatter every electron diffusely. Wires in other directions may differ: in our two tests on cubic metals, they gave up to 7% more in NiAl, and about twice as much in ReO₃.", "In our tests on 20 superconductors, λ in r²SCAN was typically 1.5 times the value inferred from experiment."], "structure": {"cell": {"a": 3.753, "c": 13.162}, "sites": [["Zr", "4f", "1/3", "2/3", 0.6102], ["Ni", "2b", 0, 0, 0.25], ["P", "2a", 0, 0, 0], ["P", "2c", "1/3", "2/3", 0.25]], "relaxed_in": "r²SCAN", "starting_structure": "a calculated one from the Materials Project"}, "values": {"resistivity_300K_microohm_cm": 31, "resistivity_by_axis_300K_microohm_cm": {"a": 29, "c": 36}, "resistivity_rise_300K_percent_per_K": 0.38, "resistivity_77K_microohm_cm": 4.0, "resistivity_of_8nm_wire_along_best_of_three_axes_300K_microohm_cm": 77, "current_weighted_mean_free_path_300K_nm": 16, "drude_lifetime_300K_fs": 28, "electronic_thermal_conductivity_by_wiedemann_franz_300K_W_per_m_K": 23, "plasma_energy_eV": 2.4, "plasma_energy_by_axis_eV": {"a": 2.4, "c": 2.2}, "root_mean_square_fermi_speed_1e6_m_per_s": 0.48, "states_of_both_spins_at_fermi_level_per_eV_per_atom": 0.15, "electron_phonon_coupling_lambda": 0.15, "transport_electron_phonon_coupling": 0.15, "phonon_energy_below_which_half_of_the_transport_coupling_lies_meV": 20, "phonon_energy_below_which_half_of_the_resistivity_at_77K_lies_meV": 18}, "ground_state": {"method": "r²SCAN", "program": "dft", "energy_above_hull_meV_per_atom": 0, "magnetic_order": "none"}, "notes_on_the_results": {"notes": ["In μΩ cm, the resistivity is 1207 times the transport coupling, λ_tr, over the square of the plasma energy in eV, times 0.93 for how fully 300 K excites the phonons, and times 1.00 for the rest: the current favours the states that scatter least, and the bands change within kT of the Fermi level. The rise with temperature and the value at 77 K are by Ziman's formula, which at 77 K lay 10 to 80% above the full Boltzmann equation in our tests.", "The mean free path isn't scaled to the converged plasma energy, and its convergence with the mesh for the Fermi surface wasn't checked. With an eighth of the points on the mesh for the Fermi surface, the resistivity comes out 2% higher, and changes by up to 6% along single directions, and the wire's differs by 14%. That is usually mostly the coarser mesh's own error, and no error bar. The full mesh's density of states is within 3% of the converged one. The phonons' own mesh wasn't refined. The phonons were calculated directly at none of the wavevectors that would double the primitive cell, so an instability there could be missed."]}, "run_times": {"this_property": ["r²SCAN single point, 2 runs (10 atoms): 9 s (72 k-points) and 18 s (676 k-points) on 4 vCPUs (AMD EPYC).", "r²SCAN relaxation (10 atoms, 300 k-points, 3 steps): 13 s on 4 vCPUs (AMD EPYC).", "r²SCAN DFPT electron–phonon coupling with its ground state, Boltzmann resistivity and Eliashberg equations (10 atoms, 243 k-points, 9-point q-mesh, 4,608-point fine k- and q-mesh): 23 min on 60 vCPUs (AMD EPYC).", "Together these used 23 vCPU-hours."]}}